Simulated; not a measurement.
{"film": "NiAl", "face": "NiAl(110)", "precursor": "Ni(CH2CHCH2)Cp", "co_reactants": ["AlH3(N(CH3)3)"], "abbreviations": {"CpH": "cyclopentadiene, C5H6", "Cp": "cyclopentadienyl, C5H5"}, "about": "A calculated cycle of thermal atomic layer deposition (ALD), in growth on one face of the film itself, so it says nothing of nucleation on another material. Its values are calculated, and use a measurement only where they say so. The precursor and the process may never have been tried, and volatility wasn't calculated. * marks an adsorbed species, (g) a gas and (s) a solid. Formulas show which atoms are joined, and no multiple bonds.", "caveat": "In rev-vdW-DF2's tests of this slab with Cl, CO and an adatom, a finer k-mesh than the energies' moved an energy of adsorption by up to 0.02 eV (1.2%), a wider cell (where the site was the same) by 0.01 eV (1.1%), and more held layers by 0.04 eV (2.9%), where the percentages are of those energies' mean size.", "series": ["Thermal ALD on NiAl(110) with AlH3(N(CH3)3), in which the metal's precursor changes", "Thermal ALD on NiAl(110) from Ni(CH2CHCH2)Cp, in which the co-reactant changes", "Thermal ALD from Ni(CH2CHCH2)Cp and AlH3(N(CH3)3), in which the film or its face changes"], "conditions": "Ni(CH2CHCH2)Cp at 10 Pa for 2 s, then AlH3(N(CH3)3) at 100 Pa for 10 s, each followed by 5 s in vacuum.", "method": {"slab": "The slab was cut from the crystal at rev-vdW-DF2's lattice (a = 2.881 Å), and is 6.2 Å thick, with its lowest 50% of atoms held and Al and Ni outermost. In rev-vdW-DF2 it had the lowest surface energy of 8 endings of 5 low-index faces that aren't polar, each in its smallest cell, at chemical potentials midway between those of the film's equilibria with its two neighbouring solids.", "dft": "Plane-wave PAW DFT in our DFT code. Each adsorbed fragment and each step was calculated alone on a slab about 11 to 14 Å wide. Learned potentials proposed poses and paths, and rev-vdW-DF2 gave the structures and the adsorbates' harmonic vibrations. r²SCAN+rVV10, optB88-vdW and RPBE are single points on those. optB88-vdW is close kin to rev-vdW-DF2, so their agreement shows little. RPBE has no dispersion, and can leave a molecule unbound on those structures, which acts as a false barrier to its landing, so its kinetics means little for bulky precursors.", "network": "The steps were listed by rule: the loss of each ligand, the scissions of small fragments, chosen transfers of H and of ligands, and the ways to volatile products. A step outside that list may be faster. A metal complex or silane that any of our cycles doses is taken only in the pose in which it lands, even where a step makes it on the face. Some have a form that is lower by 0.2 to about 2 eV, so such a step can be far too slow. A larger ligand breaks down only by the one or two routes that a rough search with the learned potential PET-MAD found easiest, and takes H in one order. That choice matters: for one Ru precursor, adding other cycles' carbon fragments cut the growth 7 to 600 times, and the precursor's own deposition thousands of times. The co-reactant by itself runs on all this cycle's steps, which depend on the precursor's ligands, so its own deposit, and whether growth counts as self-limited, can differ greatly between cycles on one face.", "rates": "Harmonic transition-state theory, on the adsorbates' own modes less a saddle's lowest, with those under 50 cm⁻¹ raised to that, and ideal gases with their full entropy. There's no tunnelling, and equivalent paths count once. Diffusion and a molecule's landing in its adsorbed state are assumed to have no barrier. An atom joins or leaves a solid, with no barrier, as a bare adatom. On a flat face a lone one usually lies well above the solid, so the last ligand may leave more easily at a real step or island. A metal atom can also do so with one of the face's O, as at a kink, and in a further run with one halogen. Either can give etching, which may or may not be real. Where DFT's layers of a compound film's own elements, or of Al or Zn, gather into islands, atoms also pass straight between those and the solids, which can speed etching as well as growth, though a step's values are a lone adatom's. Other atoms first have to leave theirs.", "simulation": "Our own mean-field rate equations, with 15 sites a nm² and nothing fitted to measurements, ran from the clean face for up to 100 cycles. Residues can go on building up for thousands, so even a growth that isn't marked as still changing may later fall, or stop. By-products never return, one with a metal, Si or B but no C or H leaves no faster than its vapour pressure in that functional allows (where it isn't also a reactant, and the calculated solids and 100 Pa of O2 can make it up; RPBE's is often many powers of ten above the others', and can give false etching), and the face keeps its structure. In a cycle, residues stay on top and block the face, and a solid that their chemical potentials favour is only noted. The precursor was also run by itself, on the steps that all its cycles on this face share, and once more with its metal's carbides, nitrides, oxides and phosphides free to grow and one atomic layer of the film within reach. Any carbon of its own can also become graphite, with no barrier, in a third such run, and in no other. In those three its own O, and its N except on a nitride, are crowded as its other fragments are. No other solid has a surface of its own, so the model can miss the growth of an oxide that ends a real window. The cycles ended sooner only where they repeated exactly, or were very slow to integrate. Any others are marked as still changing if their deposit varied by over 5% plus 0.005 atoms a nm² in the last 30, unless they swing. A swing's mean can depend on the time steps. The metal and each calculated compound of the film's two elements can grow, with no barrier to nucleation or to mixing, though a bare metal atom reaches a compound only through its pure solid, and one atomic layer of the earlier film can react in each cycle, or in the whole of a reactant's run by itself. Many windows rest on that depth. Bare foreign adatoms that are under 1e-20 a site name no solid, unless the face also holds islands of them, or bare carbon chains.", "crowding": "A fragment's binding weakens as in DFT's layers of it, or of one with the same two or more atoms other than H, and steeply beyond the densest, which a small cell can make too sharp for a large ligand. Any other, and NH3, is raised by the layer's spreading pressure times its van der Waals footprint, and if it's volatile by at most its binding. Any attraction in DFT's layers is left out, unless single atoms gather into islands. A gas with a calculated vapour pressure counts as volatile above 1e-4 Pa, a sharp switch that can itself start or stop the growth. Only this cycle's own layers lend their curves, so another cycle on this face may crowd the same fragment differently. A molecule that may lie on top of the layer takes almost no room, so one that evaporates slowly can pile up past a layer. A metal complex's saddle is raised as its reactants are, and any other by the mean of its two sides. There are no hydrogen bonds between unlike species, so NH3 and H2O are hindered too much. In 5678 of our rev-vdW-DF2 calculations of a fragment or a saddle in a layer of another, made after this rule was chosen, the mean rise was 0.52 eV, and 0.80 eV by this rule, whose mean error was 0.50 eV (77% of the rises' mean size). 40% of those layers were of O, CO, Cl or F, and 75% on pure metals. A full layer can jam, since a step's products need their whole size in it, which can give a false lack of growth. Growth can be very sensitive to those sizes: making one residue 7% smaller cut one cycle's a hundredfold, and giving fragments that differ only in H their own sizes, in place of one, moved some onsets by over 200 K, in several functionals alike. The model also assumes that H crowds only H, that bare metal atoms crowd only each other, that a co-reactant's own O, N, halogen, Si, B, Al or Zn species crowd only each other (but for O beside a halide or oxide precursor), and that all the rest crowd each other. In DFT's layers those groups do crowd each other. The assumption stands in for a real layer's defects and for reactions on top of it, so the groups' amounts can add up to more than a real face holds. One further run has a single group. Where a layer was calculated in two cells, and its lone fragment binds more strongly in the wider one than in the narrower, that gain is left out, as is any smaller repulsion. Once off its Al, the alane's amine is crowded with the precursor's residues, on its own layer's curve, but is raised by at most its binding."}, "checks_against_measurements": ["This model missed our pass mark against published processes (70% of each outcome right, and temperatures within 50 K, better than guessing their median and 75% in order). So did an earlier version, whose cases guided its changes. It ran at its own doses, on flat faces, and is fitted to no case, but wasn't built blind to any. Growth counted, self-limited or not, at any temperature that the paper tried, unless one foreign solid stayed favoured. The figures are rev-vdW-DF2's. Its new cases are too few for a pass. Of 6 processes that grew the metal, it grew it in 3, but all of those are just old cases with one more dose. In 6 that grew an oxide or a nitride, it grew no metal, but nothing else either. For 7 precursors, its temperatures of decomposition were a mean 219 K from the published ones (42% of the absolute temperature; +162 K with its sign), or 120 K (23%; +40 K) if their carbon can become graphite, against 85 K for guessing their median. Many of the published ones are only upper bounds, and one is disputed. On the old cases, which are no test of the changes, it grew the metal in 19 of the 24 that did (RPBE in 4, and rev-vdW-DF2 in 2 if every adsorbate crowds every other), and wrongly in 3 of the 11 that didn't. It was off by 78 K (16%; +58 K) in 18 lowest reported temperatures of growth, against 47 K for guessing, and by 267 K (50%; +255 K) in 8 of decomposition, or 126 K (24%; +37 K) with graphite, against 86 K. Temperatures outside 50 to 650 °C count as those ends, and without graphite 9 of the 15 precursors didn't decompose below 650 °C. Most of the processes that grew the metal burn the ligands of Ru, Rh or Ir, and none confirms the model's growth from a chloride, or of a silicide or an aluminide.", "Against the tabulated enthalpies of 26 whole reactions of 12 precursors (halides, carbonyls and RuO₄), for each molecule of precursor, the mean absolute error was 1.57 eV (47% of the mean size) in rev-vdW-DF2, 1.59 (47%) in r²SCAN+rVV10, 1.94 (57%) in optB88-vdW and 1.76 (52%) in RPBE. Every one was too far uphill in every method, so the methods' spread doesn't show this error. VASP repeated three of them in all but RPBE, and was a further 0.05 to 0.36 eV uphill (2% to 13% of the error). In rev-vdW-DF2, 93 differences between them of over 0.3 eV (5.1 on average) were 15% off, and 95% had the right sign. So rev-vdW-DF2 missed our pass mark (0.5 eV and 15%). For 3 that burn two precursors' ligands, the mean absolute error was 5.53 eV (8.9% of the mean size) in rev-vdW-DF2, 4.46 (7.1%) in r²SCAN+rVV10, 5.67 (9.1%) in optB88-vdW and 4.88 (7.8%) in RPBE. So rev-vdW-DF2 missed our pass mark (the same).", "Against 15 barriers of small molecules on Ru, Rh, Ir and NiAl, derived from measurements (three are those of functionals that match molecular beams, one of them RPBE), the mean absolute error was 0.41 eV (46% of the mean size) in rev-vdW-DF2, 0.50 (55%) in r²SCAN+rVV10, 0.35 (39%) in optB88-vdW and 0.16 (18%) in RPBE. On average rev-vdW-DF2 put the 7 from the gas 0.56 eV (77%) too low, the 5 splittings on the surface 0.29 eV (31%) too low and the 3 recombinations 0.28 eV (22%) too high. In rev-vdW-DF2, 29 differences between them of over 0.2 eV (0.87 on average) were 58% off, and 86% had the right sign. So rev-vdW-DF2 missed our pass mark (0.2 eV and 25%, with differences under 50% off and 85% right in sign). RPBE met it. Trends between faces are barely tested. No measured case had a halogen, a precursor or a large ligand, or was on Mo or a silicide.", "Against 9 binding energies of H, O and small molecules on Ru, Rh and Ir, derived from measurements, the mean absolute error was 0.33 eV (29% of the mean size) in rev-vdW-DF2, 0.49 (43%) in r²SCAN+rVV10, 0.33 (29%) in optB88-vdW and 0.29 (25%) in RPBE. In rev-vdW-DF2, all of them were too strong. RPBE's error is mostly that of NH₃ and two alkanes, which it binds too weakly or not at all. In rev-vdW-DF2, 7 differences between them of over 0.2 eV (0.61 on average) were 25% off, and 100% had the right sign. So rev-vdW-DF2 missed our pass mark (0.2 eV and 25%, with differences under 50% off and 85% right in sign). Trends between faces are barely tested. No measured case had a halogen, a precursor or a large ligand, or was on Mo or a compound."], "this_network": {"fragments": 95, "steps": {"with a saddle": 133, "with no saddle on their lowest proposed path": 4, "with an estimated top": 3}, "layers": 17}, "how_steps_are_given": "Each functional's list is the reaction energy and the barrier (electronic, in eV), and log10 of the rate constant per second at 200, 300 and 400 °C. All are for the bare face, and count from reactants that lie apart, so crowding changes them. A rate is the constant times each reactant's coverage, and a landing's is for one site at its dose's pressure. The bonds and the prefactor are rev-vdW-DF2's, and the prefactor goes with the electronic barrier at 300 °C. The lists of fastest steps rank only scissions, chosen transfers and desorption, and not additions or most other reverse steps, which may be faster.", "cycle": {"simulation": "rev-vdW-DF2's at 275 °C", "outcome": "the cycles deposit an excess of the co-reactant's metal, off the film's composition, with solid C favoured; the co-reactant by itself, from the clean face, goes on depositing its own metal", "its last cycle's balance for each Ni atom, to two figures, without traces but with side reactions, which an endless supply of gas can make huge": "Ni(CH2CHCH2)Cp(g) + 4.5e+07 AlH3(N(CH3)3)(g) → 0.055 Ni2Al3(s) + 0.012 Ni3Al4(s) + 0.85 NiAl3(s) + 4.5e+07 Al(s) + 0.49 AlCp(g) + 0.52 CpH(g) + 4.5e+07 N(CH3)3(g) + 15 HN(CH3)2(g) + 2.8 CH3NCH2(g) + 0.7 C2H4(g) + 0.3 C2H6(g) + 0.34 CH3NH2(g) + 0.43 HCN(g) + 6.8e+07 H2(g) + 20 CH4(g)", "route": "One closed route along that cycle's net flows, for one unit of NiAl3. Others run beside it, so its net reaction needn't be the balance.", "net": {"reaction": "Ni(CH2CHCH2)Cp(g) + 7/2 AlH3(N(CH3)3)(g) → NiAl3(s) + 1/2 AlCp(g) + 1/2 CpH(g) + 7/2 N(CH3)3(g) + C2H4(g) + 7/2 H2(g) + CH4(g)", "electronic energy, and free energy at 200, 300 and 400 °C with each gas at 1 bar, in eV": {"rev-vdW-DF2": [-2.69, -5.94, -6.62, -7.29], "r²SCAN+rVV10": [-2.55, -5.8, -6.47, -7.15], "optB88-vdW": [-2.14, -5.38, -6.06, -6.73], "RPBE": [-3.65, -6.9, -7.57, -8.25]}, "agreement": "The functionals agree on the sign at 300 °C, where they differ by up to 1.51 eV, or 23% of its mean size.", "by_other_methods": {"about": "Enthalpy at 298 K, partly from measurement. The gases and the solid's free atoms are in each method, in Gaussians, with rev-vdW-DF2's vibrations. The atoms condense by their elements' measured enthalpies of sublimation (CRC Handbook, 2000), and a compound forms from its elements in rev-vdW-DF2. It has no spin–orbit coupling, whose lowering of a heavy atom would put deposition further downhill. No rate or simulation uses it. Against the tabulated enthalpies of 12 reductions of gaseous halides and oxides by H₂, the mean absolute error was 0.46 eV (20% of the mean size) in ωB97M-V, 0.55 (23%) in ωB97M(2) and 0.35 (15%) in CCSD(T). So ωB97M-V missed our pass mark (0.5 eV and 15%). On the 26 reactions by which the slabs' methods were checked, the mean absolute error was 0.72 eV (21% of the mean size) in ωB97M-V, 0.85 (25%) in ωB97M(2) and 0.32 (9.4%) in CCSD(T). On the 3 that burn ligands, the mean absolute error was 1.68 eV (2.7% of the mean size) in ωB97M-V, 1.68 (2.7%) in ωB97M(2) and 0.32 (2.1%) in CCSD(T) (on the 1 that gave a value). No scored case had Rh or Ir. The double hybrid ωB97M(2) can break down on Ni and Co complexes: it gives 4.0 eV for Ni(CO)4 → Ni + 4 CO, over twice CCSD(T)'s 1.9. No scored case had Co.", "enthalpy_at_25_°C_eV": {"CCSD(T)": -1.83, "ωB97M-V": -2.79, "ωB97M(2)": -0.78}}}, "doses": [{"dose": "Ni(CH2CHCH2)Cp", "sum": "Ni(CH2CHCH2)Cp(g) + 3 Al* → NiAl3(s) + CCHCHCHC* + 7/2 H2(g) + C2* + C*", "steps": [{"step": "Ni(CH2CHCH2)Cp(g) → Ni(CH2CHCH2)(Cp)*", "rev-vdW-DF2": [-0.6, 0.0, 3.8, 3.8, 3.7], "r²SCAN+rVV10": [-0.67, 0.0, 3.8, 3.8, 3.7], "optB88-vdW": [-0.69, 0.0, 3.8, 3.8, 3.7], "RPBE": [0.18, 0.18, -2.3, -1.8, -1.3]}, {"step": "Ni(CH2CHCH2)(Cp)* → Ni(cyclo[CCHCHCHCH])(CH2CHCH2)* + H*", "rev-vdW-DF2": [0.79, 5.0, 6.2, 7.1], "r²SCAN+rVV10": [-1.05, 0.69, 6.1, 7.1, 7.9], "optB88-vdW": [-0.65, 0.89, 3.9, 5.3, 6.3], "RPBE": [0.15, 1.32, -0.6, 1.6, 3.1], "bonds_at_the_saddle": "C–H 1.47 Å", "log10_prefactor": 13.2}, {"step": "Ni(cyclo[CCHCHCHCH])(CH2CHCH2)* → Ni(CH2CHCH2)* + cyclo[CCHCHCHCH]*", "rev-vdW-DF2": [0.32, 0.72, 6.2, 7.5, 8.4], "r²SCAN+rVV10": [0.38, 0.81, 5.2, 6.7, 7.7], "optB88-vdW": [0.23, 0.62, 7.2, 8.3, 9.1], "RPBE": [0.2, 0.61, 7.3, 8.4, 9.2], "bonds_at_the_saddle": "Ni–C 2.43 Å", "log10_prefactor": 13.8}, {"step": "cyclo[CCHCHCHCH]* → cyclo[CCCHCHCH]* + H*", "rev-vdW-DF2": [0.14, 0.7, 6.8, 8.0, 8.8], "r²SCAN+rVV10": [0.0, 0.71, 6.7, 7.9, 8.7], "optB88-vdW": [0.15, 0.69, 6.9, 8.0, 8.8], "RPBE": [0.01, 0.66, 7.3, 8.3, 9.1], "bonds_at_the_saddle": "C–H 1.69 Å", "log10_prefactor": 14.1}, {"step": "cyclo[CCCHCHCH]* → CCHCHCHC*", "rev-vdW-DF2": [-0.09, 0.7, 6.0, 7.2, 8.1], "r²SCAN+rVV10": [-0.18, 0.76, 5.3, 6.7, 7.6], "optB88-vdW": [-0.06, 0.7, 6.0, 7.3, 8.1], "RPBE": [-0.02, 0.78, 5.2, 6.6, 7.5], "bonds_at_the_saddle": "C–C 2.06 Å", "log10_prefactor": 13.4}, {"step": "Ni(CH2CHCH2)* → Ni(CH2CHCH)* + H*", "rev-vdW-DF2": [0.55, 1.24, 0.4, 2.4, 3.9], "r²SCAN+rVV10": [0.41, 1.19, 1.0, 2.9, 4.3], "optB88-vdW": [0.65, 1.39, -1.2, 1.1, 2.7], "RPBE": [0.95, 1.52, -2.5, 0.0, 1.8], "bonds_at_the_saddle": "C–H 1.62 Å", "log10_prefactor": 13.3}, {"step": "Ni(CH2CHCH)* → Ni* + CH2CHCH*", "rev-vdW-DF2": [0.49, 0.89, 3.6, 5.3, 6.4], "r²SCAN+rVV10": [0.56, 1.04, 2.0, 3.9, 5.3], "optB88-vdW": [0.48, 0.83, 4.2, 5.7, 6.8], "RPBE": [0.56, 0.87, 3.8, 5.4, 6.5], "bonds_at_the_saddle": "Ni–C 2.42 Å", "log10_prefactor": 13.1}, {"step": "CH2CHCH* → CHCHCH* + H*", "rev-vdW-DF2": [0.04, 0.65, 7.4, 8.4, 9.1], "r²SCAN+rVV10": [-0.08, 0.66, 7.2, 8.3, 9.1], "optB88-vdW": [0.07, 0.68, 7.1, 8.2, 9.0], "RPBE": [0.17, 0.71, 6.7, 7.9, 8.7], "bonds_at_the_saddle": "C–H 1.83 Å", "log10_prefactor": 14.1}, {"step": "CHCHCH* → C2H2* + CH*", "rev-vdW-DF2": [0.06, 0.96, 3.2, 4.9, 6.1], "r²SCAN+rVV10": [0.0, 0.92, 3.6, 5.3, 6.4], "optB88-vdW": [0.09, 1.05, 2.2, 4.1, 5.4], "RPBE": [0.0, 0.91, 3.8, 5.4, 6.5], "bonds_at_the_saddle": "C–C 1.90 Å", "log10_prefactor": 13.4}, {"step": "C2H2* → CHC* + H*", "rev-vdW-DF2": [0.48, 1.43, -0.3, 2.1, 3.8], "r²SCAN+rVV10": [0.38, 1.49, -1.0, 1.5, 3.3], "optB88-vdW": [0.51, 1.46, -0.7, 1.8, 3.6], "RPBE": [0.63, 1.56, -1.7, 1.0, 2.9], "bonds_at_the_saddle": "C–H 1.53 Å", "log10_prefactor": 14.7}, {"step": "CHC* → C2* + H*", "rev-vdW-DF2": [0.31, 1.29, 0.7, 2.9, 4.4], "r²SCAN+rVV10": [0.23, 1.29, 0.6, 2.8, 4.4], "optB88-vdW": [0.3, 1.3, 0.5, 2.7, 4.3], "RPBE": [0.36, 1.33, 0.2, 2.5, 4.1], "bonds_at_the_saddle": "C–H 1.44 Å", "log10_prefactor": 14.2}, {"step": "CH* → C* + H*", "rev-vdW-DF2": [0.27, 1.14, 2.3, 4.2, 5.6], "r²SCAN+rVV10": [0.14, 1.1, 2.8, 4.7, 6.0], "optB88-vdW": [0.32, 1.2, 1.7, 3.8, 5.2], "RPBE": [0.41, 1.28, 0.9, 3.1, 4.6], "bonds_at_the_saddle": "C–H 1.72 Å", "log10_prefactor": 14.3}, {"step": "2 H* → H2*", "times": "7/2", "note": "Its top is the highest of several saddles.", "rev-vdW-DF2": [0.57, 0.78, 5.4, 6.9, 7.9], "r²SCAN+rVV10": [0.86, 0.87, 4.4, 6.1, 7.3], "optB88-vdW": [0.44, 0.78, 5.5, 7.0, 8.0], "RPBE": [0.36, 0.74, 5.8, 7.3, 8.3], "bonds_at_the_saddle": "H–H 1.26 Å", "log10_prefactor": 13.8}, {"step": "H2* → H2(g)", "times": "7/2", "rev-vdW-DF2": [0.04, 0.04, 11.8, 11.7, 11.6], "r²SCAN+rVV10": [0.04, 0.04, 11.8, 11.7, 11.6], "optB88-vdW": [0.05, 0.05, 11.6, 11.6, 11.5], "RPBE": [-0.01, 0.0, 12.3, 12.1, 11.9], "log10_prefactor": 12.0}, {"step": "Ni* → Ni(s)", "reaction_energy_eV": {"rev-vdW-DF2": -0.96, "r²SCAN+rVV10": -1.2, "optB88-vdW": -0.92, "RPBE": -0.87}}, {"step": "1/3 Ni(s) + Al* → 1/3 NiAl3(s)", "times": "3", "reaction_energy_eV": {"rev-vdW-DF2": -0.74, "optB88-vdW": -0.7, "RPBE": -0.86}}]}, {"dose": "AlH3(N(CH3)3)", "sum": "7/2 AlH3(N(CH3)3)(g) + CCHCHCHC* + C2* + C* → 1/2 AlCp(g) + 3 Al* + 1/2 CpH(g) + 7/2 N(CH3)3(g) + C2H4(g) + CH4(g)", "steps": [{"step": "AlH3(N(CH3)3)(g) → AlH3(N(CH3)3)*", "times": "7/2", "rev-vdW-DF2": [-1.94, 0.0, 4.9, 4.9, 4.9], "r²SCAN+rVV10": [-2.34, 0.0, 4.9, 4.9, 4.9], "optB88-vdW": [-1.83, 0.0, 4.9, 4.9, 4.9], "RPBE": [-1.05, 0.0, 4.9, 4.9, 4.9]}, {"step": "AlH3(N(CH3)3)* → AlH2(N(CH3)3)* + H*", "times": "7/2", "rev-vdW-DF2": [-0.12, 0.1, 12.4, 12.6, 12.7], "r²SCAN+rVV10": [-0.17, 0.09, 12.5, 12.7, 12.8], "optB88-vdW": [-0.08, 0.12, 12.2, 12.4, 12.5], "RPBE": [-0.11, 0.1, 12.4, 12.5, 12.6], "bonds_at_the_saddle": "Al–H 2.33 Å", "log10_prefactor": 13.4}, {"step": "AlH2(N(CH3)3)* → AlH(N(CH3)3)* + H*", "times": "3", "rev-vdW-DF2": [-0.03, 0.16, 11.9, 12.1, 12.3], "r²SCAN+rVV10": [-0.09, 0.15, 12.0, 12.3, 12.4], "optB88-vdW": [0.01, 0.19, 11.6, 11.9, 12.1], "RPBE": [-0.03, 0.16, 11.9, 12.2, 12.3], "bonds_at_the_saddle": "Al–H 2.59 Å", "log10_prefactor": 13.5}, {"step": "AlH2(N(CH3)3)* → AlH2* + N(CH3)3*", "times": "1/2", "rev-vdW-DF2": [0.13, 0.71, 6.6, 7.8, 8.7], "r²SCAN+rVV10": [0.17, 0.81, 5.5, 6.9, 7.9], "optB88-vdW": [0.13, 0.69, 6.8, 8.0, 8.8], "RPBE": [0.28, 0.56, 8.1, 9.1, 9.8], "bonds_at_the_saddle": "Al–N 3.65 Å", "log10_prefactor": 14.0}, {"step": "AlH(N(CH3)3)* → AlH* + N(CH3)3*", "times": "3", "rev-vdW-DF2": [0.06, 0.64, 7.0, 8.1, 8.9], "r²SCAN+rVV10": [0.11, 0.76, 5.7, 7.1, 8.0], "optB88-vdW": [0.04, 0.61, 7.3, 8.4, 9.1], "RPBE": [0.22, 0.49, 8.6, 9.4, 10.0], "bonds_at_the_saddle": "Al–N 3.53 Å", "log10_prefactor": 13.7}, {"step": "N(CH3)3* → N(CH3)3(g)", "times": "7/2", "rev-vdW-DF2": [1.01, 1.01, 7.0, 8.6, 9.8], "r²SCAN+rVV10": [1.1, 1.1, 6.0, 7.8, 9.0], "optB88-vdW": [1.09, 1.09, 6.1, 7.9, 9.1], "RPBE": [0.15, 0.15, 13.0, 13.1, 13.1], "log10_prefactor": 17.5}, {"step": "CCHCHCHC* → cyclo[CCCHCHCH]*", "rev-vdW-DF2": [0.09, 0.79, 4.8, 6.2, 7.3], "r²SCAN+rVV10": [0.18, 0.94, 3.2, 4.9, 6.2], "optB88-vdW": [0.06, 0.76, 5.1, 6.5, 7.5], "RPBE": [0.02, 0.79, 4.7, 6.2, 7.2], "bonds_at_the_saddle": "C–C 2.06 Å", "log10_prefactor": 13.2}, {"step": "AlH* → Al* + H*", "times": "3", "rev-vdW-DF2": [0.31, 0.59, 7.1, 8.2, 8.9], "r²SCAN+rVV10": [0.34, 0.68, 6.2, 7.4, 8.2], "optB88-vdW": [0.37, 0.63, 6.7, 7.8, 8.6], "RPBE": [0.43, 0.7, 5.9, 7.2, 8.1], "bonds_at_the_saddle": "Al–H 2.43 Å", "log10_prefactor": 13.3}, {"step": "cyclo[CCCHCHCH]* + H* → cyclo[CCHCHCHCH]*", "rev-vdW-DF2": [-0.14, 0.56, 6.8, 7.9, 8.7], "r²SCAN+rVV10": [0.0, 0.71, 5.3, 6.6, 7.6], "optB88-vdW": [-0.15, 0.54, 7.1, 8.2, 8.9], "RPBE": [-0.01, 0.65, 6.0, 7.2, 8.1], "bonds_at_the_saddle": "C–H 1.69 Å", "log10_prefactor": 12.9}, {"step": "cyclo[CCHCHCHCH]* + H* → (Cp)*", "rev-vdW-DF2": [-0.32, 0.75, 6.2, 7.6, 8.6], "r²SCAN+rVV10": [-0.31, 5.4, 7.0, 8.1], "optB88-vdW": [-0.28, 0.72, 6.5, 7.9, 8.8], "RPBE": [-0.35, 0.54, 8.4, 9.4, 10.1], "bonds_at_the_saddle": "C–H 1.81 Å", "log10_prefactor": 14.2}, {"step": "AlH2* + (Cp)* → AlH2(Cp)*", "times": "1/2", "note": "Its lowest proposed path had no saddle. Any further barrier is the height of a pose on that path over the lowest one.", "rev-vdW-DF2": [-0.24, 0.36, 9.7, 10.5, 11.0], "r²SCAN+rVV10": [-0.2, 0.47, 8.6, 9.5, 10.2], "optB88-vdW": [-0.34, 0.27, 10.6, 11.2, 11.7], "RPBE": [-0.86, 0.26, 10.8, 11.3, 11.7], "log10_prefactor": 13.6}, {"step": "AlH2(Cp)* → AlH(Cp)* + H*", "times": "1/2", "note": "Its lowest proposed path had no saddle. Any further barrier is the height of a pose on that path over the lowest one.", "rev-vdW-DF2": [-0.13, 0.04, 11.3, 11.4, 11.4], "r²SCAN+rVV10": [-0.13, 0.06, 11.1, 11.2, 11.3], "optB88-vdW": [-0.14, 0.02, 11.5, 11.6, 11.6], "RPBE": [-0.04, 0.13, 10.4, 10.6, 10.8], "log10_prefactor": 11.8}, {"step": "AlH(Cp)* → Al(Cp)* + H*", "times": "1/2", "note": "Its lowest proposed path had no saddle. Any further barrier is the height of a pose on that path over the lowest one.", "rev-vdW-DF2": [-0.62, 0.0, 13.0, 13.1, 13.1], "r²SCAN+rVV10": [-0.77, 0.0, 13.0, 13.1, 13.1], "optB88-vdW": [-0.53, 0.0, 13.0, 13.1, 13.1], "RPBE": [-0.66, 0.0, 13.0, 13.1, 13.1], "log10_prefactor": 13.1}, {"step": "Al(Cp)* → AlCp(g)", "times": "1/2", "rev-vdW-DF2": [2.35, 2.35, -7.9, -3.7, -0.9], "r²SCAN+rVV10": [2.86, 2.86, -13.4, -8.3, -4.7], "optB88-vdW": [2.29, 2.29, -7.3, -3.2, -0.4], "RPBE": [1.71, 1.71, -1.1, 1.9, 3.9], "log10_prefactor": 16.9}, {"step": "(Cp)* + H* → CpH*", "times": "1/2", "rev-vdW-DF2": [0.25, 0.92, 4.5, 6.3, 7.5], "r²SCAN+rVV10": [0.38, 1.23, 1.2, 3.5, 5.1], "optB88-vdW": [0.22, 0.76, 6.3, 7.7, 8.7], "RPBE": [0.1, 0.58, 8.2, 9.3, 10.1], "bonds_at_the_saddle": "C–H 1.57 Å", "log10_prefactor": 14.4}, {"step": "CpH* → CpH(g)", "times": "1/2", "rev-vdW-DF2": [0.67, 0.67, 11.1, 12.3, 13.0], "r²SCAN+rVV10": [0.94, 0.94, 8.3, 9.9, 11.1], "optB88-vdW": [0.52, 0.52, 12.7, 13.1, 13.1], "RPBE": [-0.51, 0.0, 13.0, 13.1, 13.1], "log10_prefactor": 18.2}, {"step": "C2* + H* → CHC*", "rev-vdW-DF2": [-0.31, 0.98, 2.7, 4.6, 5.8], "r²SCAN+rVV10": [-0.23, 1.06, 1.9, 3.9, 5.2], "optB88-vdW": [-0.3, 1.0, 2.6, 4.4, 5.7], "RPBE": [-0.36, 0.97, 2.9, 4.7, 6.0], "bonds_at_the_saddle": "C–H 1.44 Å", "log10_prefactor": 13.2}, {"step": "CHC* + H* → CH2C*", "rev-vdW-DF2": [-0.18, 0.72, 5.2, 6.6, 7.5], "r²SCAN+rVV10": [-0.01, 0.81, 4.2, 5.7, 6.8], "optB88-vdW": [-0.21, 0.72, 5.2, 6.5, 7.5], "RPBE": [-0.39, 0.72, 5.2, 6.5, 7.5], "bonds_at_the_saddle": "C–H 1.54 Å", "log10_prefactor": 12.9}, {"step": "CH2C* + H* → CH2CH*", "rev-vdW-DF2": [0.03, 0.54, 7.0, 8.0, 8.8], "r²SCAN+rVV10": [0.11, 0.61, 6.2, 7.4, 8.3], "optB88-vdW": [-0.03, 0.52, 7.1, 8.2, 8.9], "RPBE": [0.03, 0.58, 6.6, 7.7, 8.5], "bonds_at_the_saddle": "C–H 1.77 Å", "log10_prefactor": 12.8}, {"step": "CH2CH* + H* → C2H4*", "rev-vdW-DF2": [-0.21, 0.69, 5.7, 7.0, 7.9], "r²SCAN+rVV10": [-0.06, 0.75, 5.1, 6.5, 7.5], "optB88-vdW": [-0.27, 0.74, 5.1, 6.5, 7.5], "RPBE": [-0.46, 0.63, 6.3, 7.5, 8.4], "bonds_at_the_saddle": "C–H 1.80 Å", "log10_prefactor": 13.1}, {"step": "C2H4* → C2H4(g)", "rev-vdW-DF2": [0.49, 0.49, 11.4, 12.1, 12.6], "r²SCAN+rVV10": [0.65, 0.65, 9.7, 10.7, 11.4], "optB88-vdW": [0.44, 0.44, 12.0, 12.6, 13.0], "RPBE": [-0.11, 0.0, 13.0, 13.1, 13.1], "log10_prefactor": 16.5}, {"step": "C* + H* → CH*", "rev-vdW-DF2": [-0.27, 0.87, 4.1, 5.8, 6.9], "r²SCAN+rVV10": [-0.14, 0.96, 3.2, 5.0, 6.3], "optB88-vdW": [-0.32, 0.88, 4.0, 5.7, 6.8], "RPBE": [-0.41, 0.87, 4.2, 5.8, 7.0], "bonds_at_the_saddle": "C–H 1.72 Å", "log10_prefactor": 13.4}, {"step": "CH* + H* → CH2*", "rev-vdW-DF2": [0.35, 0.64, 6.4, 7.7, 8.6], "r²SCAN+rVV10": [0.42, 0.7, 5.8, 7.1, 8.1], "optB88-vdW": [0.31, 0.65, 6.3, 7.5, 8.4], "RPBE": [0.32, 0.63, 6.6, 7.8, 8.6], "bonds_at_the_saddle": "C–H 1.61 Å", "log10_prefactor": 13.3}, {"step": "CH2* + H* → CH3*", "rev-vdW-DF2": [-0.4, 0.48, 7.8, 8.8, 9.5], "r²SCAN+rVV10": [-0.36, 0.53, 7.3, 8.4, 9.1], "optB88-vdW": [-0.43, 0.5, 7.6, 8.6, 9.3], "RPBE": [-0.53, 0.43, 8.4, 9.3, 9.9], "bonds_at_the_saddle": "C–H 1.88 Å", "log10_prefactor": 13.0}, {"step": "CH3* + H* → CH4*", "rev-vdW-DF2": [-0.58, 0.78, 5.3, 6.8, 7.9], "r²SCAN+rVV10": [-0.33, 0.97, 3.2, 5.1, 6.5], "optB88-vdW": [-0.72, 0.74, 5.7, 7.1, 8.2], "RPBE": [-1.03, 0.64, 6.8, 8.1, 9.0], "bonds_at_the_saddle": "C–H 1.61 Å", "log10_prefactor": 13.7}, {"step": "CH4* → CH4(g)", "rev-vdW-DF2": [0.11, 0.11, 11.7, 11.7, 11.7], "r²SCAN+rVV10": [0.12, 0.12, 11.6, 11.6, 11.6], "optB88-vdW": [0.15, 0.15, 11.3, 11.4, 11.4], "RPBE": [-0.05, 0.0, 13.0, 13.1, 12.9], "log10_prefactor": 12.7}]}]}, "competing_reactions": {"fastest_steps_of_each_reactant_and_ligand": {"Ni(CH2CHCH2)(Cp)*": [{"step": "Ni(CH2CHCH2)(Cp)* → Ni(CH2CHCH2)Cp(g)", "rev-vdW-DF2": [0.6, 0.6, 10.8, 11.7, 12.4], "r²SCAN+rVV10": [0.67, 0.67, 10.1, 11.2, 11.9], "optB88-vdW": [0.69, 0.69, 9.9, 10.9, 11.7], "RPBE": [-0.18, 0.0, 13.0, 13.1, 13.1], "log10_prefactor": 17.1}, {"step": "Ni(CH2CHCH2)(Cp)* → Ni(cyclo[CCHCHCHCH])(CH2CHCH2)* + H*", "values": "as above"}, {"step": "Ni(CH2CHCH2)(Cp)* → Ni(CH2CHCH)(Cp)* + H*", "rev-vdW-DF2": [-0.91, 0.97, 3.6, 5.1, 6.1], "r²SCAN+rVV10": [-1.22, 0.89, 4.4, 5.7, 6.7], "optB88-vdW": [-0.7, 1.06, 2.6, 4.2, 5.4], "RPBE": [-0.02, 1.39, -0.9, 1.3, 2.9], "bonds_at_the_saddle": "C–H 1.67 Å", "log10_prefactor": 13.6}], "AlH3(N(CH3)3)*": [{"step": "AlH3(N(CH3)3)* → AlH2(N(CH3)3)* + H*", "values": "as above"}, {"step": "AlH3(N(CH3)3)* → AlH3* + N(CH3)3*", "note": "Its top isn't a converged saddle, but is held where a learned potential's was.", "rev-vdW-DF2": [0.21, 6.3, 7.8, 8.8], "r²SCAN+rVV10": [0.3, 0.92, 5.3, 7.0, 8.1], "optB88-vdW": [0.16, 6.3, 7.8, 8.8], "RPBE": [0.38, 0.64, 8.3, 9.4, 10.2], "log10_prefactor": 15.0}, {"step": "AlH3(N(CH3)3)* → AlH3(N(CH3)3)(g)", "rev-vdW-DF2": [1.94, 1.94, -2.9, 0.6, 3.0], "r²SCAN+rVV10": [2.34, 2.34, -7.1, -2.9, 0.0], "optB88-vdW": [1.83, 1.83, -1.7, 1.6, 3.8], "RPBE": [1.05, 1.05, 6.6, 8.4, 9.6], "log10_prefactor": 17.7}], "CH2CHCH2*": [{"step": "CH2CHCH2* → CH2CHCH* + H*", "rev-vdW-DF2": [0.18, 0.87, 4.7, 6.0, 7.0], "r²SCAN+rVV10": [0.0, 0.78, 5.6, 6.8, 7.7], "optB88-vdW": [0.27, 0.97, 3.6, 5.2, 6.2], "RPBE": [0.43, 1.09, 2.3, 4.1, 5.3], "bonds_at_the_saddle": "C–H 1.79 Å", "log10_prefactor": 13.7}], "(Cp)*": [{"step": "(Cp)* → cyclo[CCHCHCHCH]* + H*", "rev-vdW-DF2": [0.32, 1.06, 4.3, 6.1, 7.4], "r²SCAN+rVV10": [0.31, 1.13, 3.6, 5.5, 6.9], "optB88-vdW": [0.28, 1.0, 5.0, 6.7, 7.9], "RPBE": [0.35, 0.89, 6.2, 7.7, 8.7], "bonds_at_the_saddle": "C–H 1.81 Å", "log10_prefactor": 15.5}], "N(CH3)3*": [{"step": "N(CH3)3* → N(CH3)3(g)", "values": "as above"}, {"step": "N(CH3)3* → CH3N(CH2)CH3* + H*", "rev-vdW-DF2": [0.48, 1.29, 0.3, 2.4, 3.9], "r²SCAN+rVV10": [0.32, 1.23, 0.9, 2.9, 4.4], "optB88-vdW": [0.58, 1.41, -1.0, 1.4, 3.0], "RPBE": [0.74, 1.51, -2.1, 0.5, 2.3], "bonds_at_the_saddle": "C–H 1.55 Å", "log10_prefactor": 13.7}]}, "the_precursor_alone": {"about": "One dose and purge of the precursor on the clean face at 400 °C, in rev-vdW-DF2's simulation.", "gases_given_off_less_taken_up_per_nm2": {"H2(g)": 1.9, "Ni(CH2CHCH2)Cp(g)": -0.48}, "left_on_each_nm2": {"C2*": 1.0, "CCHCHCHC*": 0.28, "C*": 0.24}, "one_of_its_routes": "3/2 NiAl(s) + Ni(CH2CHCH2)Cp(g) → 1/2 Ni5Al3(s) + CCHCHCHC* + 7/2 H2(g) + 3/2 C2*", "steps": [{"step": "Ni(CH2CHCH2)Cp(g) → Ni(CH2CHCH2)(Cp)*", "values": "as above"}, {"step": "Ni(CH2CHCH2)(Cp)* → Ni(cyclo[CCHCHCHCH])(CH2CHCH2)* + H*", "values": "as above"}, {"step": "Ni(cyclo[CCHCHCHCH])(CH2CHCH2)* → Ni(CH2CHCH2)* + cyclo[CCHCHCHCH]*", "values": "as above"}, {"step": "cyclo[CCHCHCHCH]* → cyclo[CCCHCHCH]* + H*", "values": "as above"}, {"step": "cyclo[CCCHCHCH]* → CCHCHCHC*", "values": "as above"}, {"step": "Ni(CH2CHCH2)* → Ni(CH2CHCH)* + H*", "values": "as above"}, {"step": "Ni(CH2CHCH)* → Ni* + CH2CHCH*", "values": "as above"}, {"step": "CH2CHCH* → CHCHCH* + H*", "values": "as above"}, {"step": "CHCHCH* → C2H2* + CH*", "values": "as above"}, {"step": "C2H2* → CHC* + H*", "values": "as above"}, {"step": "CHC* → C2* + H*", "values": "as above"}, {"step": "CH* → C* + H*", "values": "as above"}, {"step": "2 C* → C2*", "times": "1/2", "rev-vdW-DF2": [-0.28, 1.66, -4.2, -1.1, 1.0], "r²SCAN+rVV10": [-0.2, 1.82, -5.9, -2.5, -0.2], "optB88-vdW": [-0.33, 1.68, -4.5, -1.4, 0.8], "RPBE": [-0.38, 1.75, -5.2, -2.0, 0.3], "bonds_at_the_saddle": "C–C 2.00 Å", "log10_prefactor": 13.4}, {"step": "2 H* → H2*", "times": "7/2", "values": "as above"}, {"step": "H2* → H2(g)", "times": "7/2", "values": "as above"}, {"step": "Ni* → Ni(s)", "values": "as above"}, {"step": "5/2 NiAl(s) → 1/2 Ni5Al3(s) + Al*", "times": "3/5", "reaction_energy_eV": {"rev-vdW-DF2": 1.19, "r²SCAN+rVV10": 1.42, "optB88-vdW": 1.12, "RPBE": 1.33}}, {"step": "2/3 Ni(s) + Al* → 1/3 Ni2Al3(s)", "times": "3/2", "reaction_energy_eV": {"rev-vdW-DF2": -1.22, "r²SCAN+rVV10": -1.33, "optB88-vdW": -1.2, "RPBE": -1.33}}, {"step": "5/9 Ni2Al3(s) → 2/9 Ni5Al3(s) + Al*", "times": "9/10", "reaction_energy_eV": {"rev-vdW-DF2": 0.91, "r²SCAN+rVV10": 1.05, "optB88-vdW": 0.9, "RPBE": 1.02}}]}, "by_thermodynamics": {"about": "Each reactant's most favourable overall reaction by itself or with the film, whatever its rate, among the calculated solids and this network's gases, by rev-vdW-DF2's free energy at 300 °C.", "Ni(CH2CHCH2)Cp": {"reaction": "3/2 NiAl(s) + Ni(CH2CHCH2)Cp(g) → 1/2 Ni5Al3(s) + 11/2 C(s) + 5/2 CH4(g)", "electronic energy, and free energy at 200, 300 and 400 °C with each gas at 1 bar, in eV": {"rev-vdW-DF2": [-4.69, -5.39, -5.53, -5.65], "r²SCAN+rVV10": [-4.73, -5.43, -5.56, -5.68], "optB88-vdW": [-4.82, -5.52, -5.65, -5.78], "RPBE": [-3.86, -4.56, -4.69, -4.82]}, "agreement": "The functionals agree on the sign at 300 °C, where they differ by up to 0.96 eV, or 18% of its mean size."}, "AlH3(N(CH3)3)": {"reaction": "AlH3(N(CH3)3)(g) → AlN(s) + 3 CH4(g)", "electronic energy, and free energy at 200, 300 and 400 °C with each gas at 1 bar, in eV": {"rev-vdW-DF2": [-4.87, -5.97, -6.21, -6.44], "r²SCAN+rVV10": [-5.29, -6.39, -6.63, -6.86], "optB88-vdW": [-4.94, -6.04, -6.27, -6.5], "RPBE": [-4.98, -6.09, -6.32, -6.55]}, "agreement": "The functionals agree on the sign at 300 °C, where they differ by up to 0.42 eV, or 7% of its mean size."}}, "decomposition_in_the_gas": {"method": "Single points in Gaussian bases in our DFT code, on PBE0-D3(BJ) structures, for the single steps that a search with the learned potential OrbMol-v2 found likeliest. Saddles have transition-state theory's rates, and bonds that break without one a ceiling, from rejoining at every collision. The rates are for 10 Pa of the vapour in 100 Pa of N2, and are forward ones alone, so less is lost where the products rejoin. Surfaces, chains and routes of several steps aren't counted, and can be far faster. Against 5 measured rates of silanes' and aluminium alkyls' eliminations at high pressure, the rates were off by a mean factor of 18.1 in ωB97M-V, 19.8 in PBE0-D3(BJ) and 86.0 in r²SCAN-D4. As free-energy barriers, in ωB97M-V, 8 differences between them of over 0.2 eV (0.68 on average) were 29% off, and 100% had the right sign. So ωB97M-V missed our pass mark (tenfold, with differences under 50% off and 85% right in sign). No transition metal's rate was checked, nor the slowing at low pressure. These rates aren't in the simulation.", "Ni(CH2CHCH2)Cp": {"fastest_at_400_°C": "Ni(CH2CHCH2)Cp → NiHCp + CH2CCH2", "doubts": ["Some of these results are doubtful; see the notes after them."], "log10 of a ceiling on the calculated channels' forward rate per second at 200, 300 and 400 °C": {"ωB97M-V": [-7.3, -2.6, 0.7], "PBE0-D3(BJ)": [-8.6, -3.6, -0.2], "r²SCAN-D4": [-12.4, -6.8, -2.9], "ωB97M(2)": [-23.1, -15.6, -10.4], "CCSD(T)": [-15.0, -8.9, -4.7]}, "notes_on_the_results": {"doubts": ["The fastest channel, Ni(CH2CHCH2)Cp → NiHCp + CH2CCH2, needs a change of spin, so its real rate may be lower by many powers of ten.", "ωB97M-V's energy of Ni(CH2CHCH2)Cp → NiHCp + CH2CCH2 is 70 kJ/mol below CCSD(T)'s 337 (both electronic), so the main value is unsure.", "The energy of Ni(CH2CHCH2)Cp → NiHCp + CH2CCH2 by ωB97M(2) lies 97 kJ/mol outside the other functionals' 267 to 313 (all electronic). Either side may be wrong."]}}, "AlH3(N(CH3)3)": {"fastest_at_400_°C": "AlH3(N(CH3)3) → AlH3 + N(CH3)3", "log10 of a ceiling on the calculated channels' forward rate per second at 200, 300 and 400 °C": {"ωB97M-V": [2.3, 4.2, 5.3], "PBE0-D3(BJ)": [2.3, 4.2, 5.3], "r²SCAN-D4": [2.0, 4.1, 5.2], "ωB97M(2)": [2.2, 4.2, 5.3], "CCSD(T)": [2.1, 4.1, 5.3]}}}}, "simulated_growth": {"about": "Simulated every 25 °C. Growth is the metal's atoms a nm² in the last cycle, and counts from 0.15. It's unlimited, as in chemical vapour deposition, if it's over 30 or if a dose of the precursor by itself still deposits over a quarter as much after 200 to 1,900 s of it, on the shared steps, which lack any traps or routes that this cycle's add. That deposit may then still be changing, by tenfold or more. What one reactant deposits otherwise is named at about that share, and etching is a net loss of the metal. Such rates assume an endless supply of gas. Self-limited growth needn't be saturated, since the cycle may clear the residues that stop a reactant by itself. A window is where growth is self-limited, the metal's share of the deposit is within 9 at.% of the film's, the precursor doesn't go on depositing with its residues, and no foreign solid is named. One is named only if it's favoured at the end of every dose (in unlimited growth, of the precursor's), among the elements and the incomplete set of compounds, nearly all binary, that were calculated. The face also has to hold over one atom a nm² of each of its foreign elements, even if only in whole ligands, so a solid may be favoured within a window too. Of several, the one that gains most for each of its atoms is named, though another may be more stable. All four functionals put every checked deposition from a halide, a carbonyl or RuO4 too far uphill, by about half of its enthalpy's mean size, so a lack of growth, or etching, may be false even where they agree.", "doubt": "The precursor's carbon has no sink in the model's main runs, so any that stays shuts the face, and limits the growth by assumption. A lack of deposition by the precursor alone, or a window's upper end, is therefore no sign that it's stable. In the other limit, if its carbon can also become graphite with no barrier, which may be too easy, the precursor alone first goes on depositing at 400 °C in rev-vdW-DF2. Only bare C atoms and chains become graphite, so any other fragments can jam the face, and delay that by over 100 K.", "rev-vdW-DF2": {"outcomes": {"50 to 175 °C": "the cycles deposit an excess of the co-reactant's metal, with solid Al4C3 favoured; the co-reactant by itself, from the clean face, goes on depositing its own metal", "200 to 250 °C": "the cycles deposit an excess of the co-reactant's metal, with solid C favoured; the co-reactant by itself, from the clean face, goes on depositing its own metal", "275 to 325 °C": "the cycles deposit an excess of the co-reactant's metal, off the film's composition, with solid C favoured; the co-reactant by itself, from the clean face, goes on depositing its own metal", "350 to 650 °C": "the cycles deposit an excess of the co-reactant's metal, off the film's composition; the co-reactant by itself, from the clean face, goes on depositing its own metal"}, "°C": [100, 150, 200, 250, 300, 350, 400], "Ni in a cycle": [0.023, 0.13, 0.35, 0.43, 0.49], "Al in a cycle": [1400000, 14000000, 13000000, 12000000, 12000000, 11000000, 11000000], "Ni from the precursor alone, with no sink for its carbon": [0.0095, 0, 0, 0, 0, 0, 0], "Ni from the precursor alone, if its residues can form solids, and its carbon graphite, with no barrier": [0.0098, 0.0072, 0, 0, 0, 0.043, 0.43], "atoms from AlH3(N(CH3)3) alone, in one dose after a long exposure of the clean face": [1400000, 14000000, 13000000, 12000000, 12000000, 11000000, 11000000], "still_changing_in_the_last_cycle": "175 to 250 °C", "C left in broken ligands by its first dose": [0.6, 1.1, 1.9, 2.5, 2.9, 3.4, 3.9]}, "r²SCAN+rVV10": {"outcomes": {"50 to 75 °C": "no growth of NiAl, with solid C favoured", "100 °C": "no growth of NiAl, with solid C favoured; the co-reactant by itself, from the clean face, goes on depositing its own metal", "125 °C": "the cycles deposit an excess of the co-reactant's metal, with solid AlN favoured; the co-reactant by itself, from the clean face, goes on depositing its own metal", "150 to 325 °C": "the cycles deposit an excess of the co-reactant's metal, with solid C favoured; the co-reactant by itself, from the clean face, goes on depositing its own metal", "350 to 400 °C": "the cycles deposit an excess of the co-reactant's metal, off the film's composition, with solid C favoured; the co-reactant by itself, from the clean face, goes on depositing its own metal", "425 to 450 °C": "the equations couldn't be integrated", "475 to 575 °C": "the cycles deposit an excess of the co-reactant's metal, with solid C favoured; the co-reactant by itself, from the clean face, goes on depositing its own metal", "600 to 650 °C": "the cycles deposit an excess of the co-reactant's metal, off the film's composition, with solid C favoured; the co-reactant by itself, from the clean face, goes on depositing its own metal"}, "°C": [100, 150, 200, 250, 300, 350, 400], "Ni in a cycle": [0, 0, 0, 0, 0.029, 0.38, 0.45], "Al in a cycle": [0.97, 18, 510, 8900, 95000, 690000, 3800000], "Ni from the precursor alone, with no sink for its carbon": [0.007, 0, 0, 0, 0, 0, 0], "Ni from the precursor alone, if its residues can form solids, and its carbon graphite, with no barrier": [0.007, 0, 0, 0, 0, 0.084, 0.72], "atoms from AlH3(N(CH3)3) alone, in one dose after a long exposure of the clean face": [0.6, 18, 510, 8900, 95000, 690000, 3800000], "still_changing_in_the_last_cycle": "75 °C", "C left in broken ligands by its first dose": [5.6, 7.0, 6.4, 6.1, 6.3, 6.9, 8.0], "at_100_°C_where_the_cycles_give_no_growth": {"left_on_each_nm2": {"Al*": 13, "Al(N(CH3)3)*": 3.0, "CCHCHCHC*": 1.7, "Ni(CH2CHCH2)*": 0.32}}}, "optB88-vdW": {"°C": [100, 150, 200, 250, 300, 350, 400], "Ni in a cycle": [0, 0.052, 0.32, 0.45, 0.47], "Al in a cycle": [1000000, 8300000, 13000000, 12000000, 12000000, 11000000, 11000000], "Ni from the precursor alone, with no sink for its carbon": [0, 0.014, 0, 0, 0, 0, 0], "Ni from the precursor alone, if its residues can form solids, and its carbon graphite, with no barrier": [0, 0.015, 0.011, 0.0059, 0, 0.007, 0.068], "atoms from AlH3(N(CH3)3) alone, in one dose after a long exposure of the clean face": [1000000, 8300000, 13000000, 12000000, 12000000, 11000000, 11000000], "still_changing_in_the_last_cycle": "200 to 250 °C", "C left in broken ligands by its first dose": [0.43, 0.66, 1.2, 2.0, 2.6, 3.1, 3.4]}, "RPBE": {"outcomes": {"50 to 650 °C": "the cycles deposit an excess of the co-reactant's metal; the co-reactant by itself, from the clean face, goes on depositing its own metal"}, "°C": [100, 150, 200, 250, 300, 350, 400], "Ni in a cycle": [0, 0, 0, 0, 0, 0, 0], "Al in a cycle": [460000, 3700000, 12000000, 12000000, 12000000, 11000000, 11000000], "Ni from the precursor alone, with no sink for its carbon": [0, 0, 0, 0, 0, 0, 0], "Ni from the precursor alone, if its residues can form solids, and its carbon graphite, with no barrier": [0, 0, 0, 0, 0, 0, 0], "atoms from AlH3(N(CH3)3) alone, in one dose after a long exposure of the clean face": [460000, 3700000, 12000000, 12000000, 12000000, 11000000, 11000000], "C left in broken ligands by its first dose": [0, 0, 0, 0, 0, 0, 0]}, "rev-vdW-DF2, if every adsorbate crowds every other": {"50 to 650 °C": "the cycles deposit an excess of the co-reactant's metal; the co-reactant by itself, from the clean face, goes on depositing its own metal"}}, "one_simulated_cycle": {"about": "Only the largest amounts are given.", "doses": [{"dose": "Ni(CH2CHCH2)Cp", "gases_given_off_less_taken_up": {"H2(g)": 0.9}, "left_after_its_purge": {"Al*": 13, "Al(Cp)*": 1.4, "Ni(Cp)*": 0.39, "CCHCHCHC*": 0.23}, "change_in_solids": {"Al(s)": -0.7, "NiAl3(s)": 0.21}}, {"dose": "AlH3(N(CH3)3)", "gases_given_off_less_taken_up": {"H2(g)": 18000000, "AlH3(N(CH3)3)(g)": -12000000, "N(CH3)3(g)": 12000000, "CH4(g)": 5.2, "HN(CH3)2(g)": 3.9, "CH3NCH2(g)": 0.72, "C2H4(g)": 0.18}, "left_after_its_purge": {"Al*": 13, "Al(Cp)*": 1.4, "Ni(Cp)*": 0.38}, "change_in_solids": {"Al(s)": 12000000}}]}, "simulated_window_up_to_400_°C": {"rev-vdW-DF2": "none", "r²SCAN+rVV10": "none", "optB88-vdW": "none", "RPBE": "none", "agreement": "No functional has one.", "rev-vdW-DF2, if every adsorbate crowds every other": "none"}}